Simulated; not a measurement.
{"formula": "CeNiGe2", "space_group": "Cmcm", "property": "relaxed structure and formation energy", "method": {"name": "r²SCAN", "program": "dft", "known_error": "On alloys and other crystals with few anions or none in our tests, it missed measured formation enthalpies by 0.05 eV per atom and volumes by 1.5% on average."}, "notes": ["A learned potential took the relaxation's first steps, and DFT finished it. No distortion of lower symmetry was looked for, except any that an order of spins or orbitals brings, so the crystal may be unstable against one.", "The hull is built from a list of measured and predicted phases of these elements, in the same method. Most of those were relaxed by a learned potential and then loosely by DFT, which in a few left the potential's cell as it was.", "In our tests the cohesive energies of 22 transition metals missed by 0.4 eV per atom on average, and a compound carries its elements' errors in proportion.", "The states at the Fermi level are averaged over about 0.1 eV.", "A label such as Ge1 counts that element's sites, in the structure's order.", "The formation energy is relative to fcc Ce, ferromagnetic fcc Ni and diamond Ge.", "r²SCAN leaves the 4f electron of trivalent Ce at the Fermi level, which can make an insulator a metal. A partly filled 4f shell has several states in r²SCAN, and a calculation can end in one that is up to 0.1 eV per atom above the lowest.", "r²SCAN can give a metal moments that are too large, or that the real one lacks, and can choose the wrong order.", "The moment on Ce is the spin alone, without the orbital moment, which opposes the spin and is usually larger."], "values": {"formation_energy_eV_per_atom": -0.778, "energy_above_hull_meV_per_atom": 0, "cohesive_energy_eV_per_atom": 4.87, "band_gap_eV": 0.0, "states_at_fermi_level_per_eV_per_atom": 0.71, "unenhanced_sommerfeld_coefficient_mJ_per_K2_per_mol_of_atoms": 1.68, "density_g_per_cm3": 7.65, "volume_Å3_per_atom": 18.67, "magnetic_order": "antiferromagnetic", "kind_of_order_is_decided_in_this_method": true, "net_moment_μB_per_formula_unit": 0.0, "dimensions_of_bonding": 3, "is_polar": false, "nearest_neighbours_Å": {"Ni–Ge": 2.32, "Ce–Ge": 3.14}, "neighbours": {"Ce": "10 Ge at 3.14 to 3.31 Å and 4 Ni at 3.23 Å", "Ni": "5 Ge (1 at 2.32, 2 at 2.39 and 2 at 2.41 Å) and 4 Ce at 3.23 Å", "Ge1": "1 Ni at 2.32 Å, 2 Ge at 2.54 Å and 6 Ce (4 at 3.20 and 2 at 3.31 Å)", "Ge2": "4 Ni (2 at 2.39 and 2 at 2.41 Å), 4 Ge at 3.00 Å and 4 Ce (2 at 3.14 and 2 at 3.17 Å)"}, "shortest_distances_of_other_pairs_Å": {"Ni–Ni": 3.74}, "lowest_mixture_of_other_formulas": [{"formula": "Ce4Ni3Ge8", "space_group": "Pmm2", "share_of_atoms": 0.75, "formation_energy_eV_per_atom": -0.751, "structure_is_by_analogy": true}, {"formula": "CeNi2Ge2", "space_group": "P4/nmm", "share_of_atoms": 0.25, "formation_energy_eV_per_atom": -0.705, "structure_is_by_analogy": true}], "energy_above_that_mixture_meV_per_atom": -39}, "measured": ["Measured at an unlisted temperature: a = 4.239 Å, b = 16.755 Å and c = 4.200 Å (Journal of Magnetism and Magnetic Materials 125, 151, 1993; COD 1528026). The relaxed volume is 0.1% larger. In the measured cell, the relaxed fractional coordinates put every atom within 0.04 Å of its measured place.", "The measured magnetic order of its Ce atoms is antiferromagnetic, down to 1.8 K, by magnetisation and heat capacity, on a polycrystal (Singh and Mukherjee, arXiv:1712.06394, 2017).", "The measured Néel temperature of its Ce atoms is about 4.1 K, by magnetic susceptibility, on a polycrystal (Singh and Mukherjee, arXiv:1712.06394, 2017).", "The measured effective moment of the f ion is about 2.4 μB, fitted above 100 K, from a Curie–Weiss fit, on a polycrystal (Singh and Mukherjee, arXiv:1712.06394, 2017).", "A real order can be non-collinear, or repeat over a longer distance than any of the few arrangements that are calculated.", "Measured: Sommerfeld coefficient 55 mJ/(K²·mol of atoms).", "Measured: band gap 0 eV (a metal, no gap).", "Measured: volume 18.65 Å³/atom (diffraction)."], "structure": {"cell": {"a": 4.269, "b": 16.62, "c": 4.209}, "sites": [["Ce", "4c", 0, 0.1093, 0.25], ["Ni", "4c", 0, 0.3175, 0.25], ["Ge", "4c", 0, 0.4573, 0.25], ["Ge", "4c", 0, 0.7502, 0.25]], "relaxed_in": "r²SCAN", "before_relaxation": {"source": "a measured one from the Crystallography Open Database", "space_group": "Cmcm", "cell": {"a": 4.239, "b": 16.755, "c": 4.2}, "sites": [["Ce", "4c", 0, 0.1087, 0.25], ["Ni", "4c", 0, 0.3179, 0.25], ["Ge", "4c", 0, 0.4572, 0.25], ["Ge", "4c", 0, 0.7483, 0.25]]}}, "notes_on_the_results": {"notes": ["Learned potentials relaxed some other structures of this formula and put them higher, and DFT didn't calculate them. The nearest is in space group Immm, and is estimated to lie about 60 meV per atom higher.", "The relaxed crystal is itself among the listed phases, one from the Materials Project, and the Materials Project or the COD lists a sample in its space group."]}, "run_times": {"relaxation_and_ground_state": ["r²SCAN single point, 6 runs (8 atoms): from 30 s (320 k-points, light settings) to 4.3 min (320 k-points, spin-polarised, light settings) on 4 vCPUs (AMD EPYC), summing to 12 min.", "r²SCAN single point, 8 runs (spin-polarised): from 49 s (16 atoms, 160 k-points, light settings) to 7.2 min (16 atoms, 288 k-points) on 16 vCPUs (AMD EPYC), summing to 19 min.", "r²SCAN relaxation (8 atoms, 280 k-points, spin-polarised, 6 steps): 79 s on 16 vCPUs (AMD EPYC).", "r²SCAN single point with band energies (16 atoms, 288 k-points, bands at 394 k-points, spin-polarised): 6.4 min on 16 vCPUs (AMD EPYC).", "Together these used 8.0 vCPU-hours."]}}